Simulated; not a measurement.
{"property": "adsorption energy", "adsorbate": "WF6", "adsorbate_name": "tungsten hexafluoride", "adsorbate_formula": "F6W", "surface": "bare tetragonal SrTiO₃(001), TiO₂-ended", "definition": "The energy of the slab with one adsorbate, less those of the relaxed clean slab and the free adsorbate, so that a negative one means binding. It has no zero-point, thermal or spin–orbit term.", "method": "Plane-wave PAW DFT, with a dipole correction and Gaussian smearing of 0.01 eV, extrapolated to none. r²SCAN+rVV10 relaxed the slabs at a cutoff of 570 eV with a shifted 2×2 mesh. rev-vdW-DF2, RPBE-D3, HSE06-D3 and ωB97M-V are self-consistent single points on those structures, at 510 eV (570 for ωB97M-V). D3 is the dftd3 library's, with zero damping for RPBE and Becke–Johnson damping for HSE06. The free adsorbate is in a box, at Γ. The DFT code's cutoffs are the middle of a smooth edge, and its single points have its search for lower electronic states. The slab's runs have no spin, and that with the adsorbate was tested for a magnetic state.", "slab": "The slab was cut from the bulk crystal, with 5 planes, of which the lowest 2 are held. Its back is bare and relaxed. Its cell has 24 Ti, 64 O and 16 Sr, and one adsorbate on one side, which is 0.83 per nm².", "search": "The learned potential PET-MAD with D3 and another learned potential proposed poses from 240 starts and 48 further moves. DFT took a few steps in 11 trials, and went on to relax 5. The search was for the whole molecule, and didn't look for its reactions, whose products may lie much lower. Starts were put in contact, so a barrier may lie between the gas and a structure here.", "known_errors": "Against 25 measured energies of small molecules on bare MgO, TiO₂ and ZnO, r²SCAN+rVV10 passed our check. It missed them by 0.12 eV on average (20% of their mean), always binding too strongly, and changes between like cases by 0.08 eV (23%). The other methods' errors in the energies were 9% in rev-vdW-DF2, 17% in RPBE-D3, 24% in HSE06-D3 and 19% in ωB97M-V. None of those adsorbates had F or W, so this case counts as unchecked. In 76 adsorptions of molecules on silicon and, less often, its oxide and nitride, mostly weak ones, the mean differences from our values corrected to CCSD(T) were 8% (0.05 eV) for r²SCAN+rVV10, 10% for rev-vdW-DF2, 12% for ωB97M-V, 15% for RPBE-D3 and 17% for HSE06-D3. In 70 random cases, two searches that were at least as thorough as this one differed by over 0.05 eV in five (by up to 1.2 eV, or about 50%), and in a sixth only one of them found a minimum with the molecule whole. So a lower structure is missed in a few per cent or more. In 25 cases, 1.3 to 2 times the area moved the energy by 0.02 eV on average (1%), and 0.19 at most. In 27 cases on nine crystalline faces, a slab half as thick again moved it by 0.01 eV on average (1%) and 0.08 at most, but on rutile TiO₂(110) the thickness moved it by up to 0.3 eV (12%).", "notes": ["This slab is the plain cut of the crystal's low-temperature form, and leaves out any reconstruction of the real face.", "Relaxed again without the adsorbate, the slab ended 0.02 eV below its first form in r²SCAN+rVV10, and the energies count from that lower one."], "adsorption_energy_eV": {"r²SCAN+rVV10": -2.54, "rev-vdW-DF2": -1.99, "RPBE-D3": -1.64, "HSE06-D3": -2.64, "ωB97M-V": -2.63}, "agreement": "The 5 functionals agree on the sign. They span 1.00 eV, or 39% of r²SCAN+rVV10's value.", "lower_product_from_another_start": {"about": "So in r²SCAN+rVV10 the whole adsorbate is at best metastable. The barrier to this wasn't calculated and may be high, and other products may lie lower.", "binding": "It is split into F5OW (with O from the slab, bonded to the surface's Ti) and F (bonded to the surface's Sr and Ti). Within the adsorbate 1 W–F bond opened. Within the slab 2 Sr–O and 2 Ti–O bonds opened.", "energy_from_the_same_zero_eV": {"r²SCAN+rVV10": -3.05, "rev-vdW-DF2": -2.55, "RPBE-D3": -2.46, "HSE06-D3": -3.25, "ωB97M-V": -3.25}}, "log10_of_the_desorption_rate_per_s": {"about": "Only an estimate, which takes the binding energy for the barrier. Its prefactor of 1e16 per second is assumed, and could be off by two or three powers of ten. Each 0.1 eV of error in the energy is about another, and r²SCAN+rVV10 mostly binds too strongly, so the true rate is probably higher, and may lie outside the range. A reaction may come first.", "150 °C": {"r²SCAN+rVV10": -14, "range_over_the_functionals": [-15, -4]}, "300 °C": {"r²SCAN+rVV10": -6, "range_over_the_functionals": [-7, 2]}}, "in_r²SCAN+rVV10": {"geometry": {"about": "A bond here is a distance within 0.4 Å of the sum of two covalent radii, or 0.3 Å with H.", "binding": "Its W is bonded to 1 O of the surface; 2 of its F are each bonded to 1 Ti of the surface.", "bonds_to_the_surface": {"adsorbate W (which had bonds to 6 F) to surface O (which had bonds to 2 Sr and 2 Ti)": {"ang": [1.85], "bond_index_ICOBI": [1.13]}, "adsorbate F (which had bonds to 1 W) to surface Ti (which had bonds to 5 O)": {"ang": [1.97, 1.99], "bond_index_ICOBI": [0.4, 0.36]}}, "height_of_its_lowest_F_over_the_outermost_O_and_Ti_ang": 2.02, "its_most_changed_bonds_free_and_adsorbed_ang": {"W–F": [[1.838, 2.1], [1.838, 2.069], [1.838, 1.888], [1.838, 1.862]]}, "largest_move_in_the_slab_but_for_H_ang": {"O": 0.65}, "shortest_distance_to_its_periodic_images_ang": 7.41}, "parts_of_the_energy_eV": {"straining_the_slab": 2.01, "straining_the_adsorbate": 3.68, "joining_the_two_in_those_shapes": -8.23}, "rVV10's_term_within_the_whole_eV": -0.43, "bader_charges_e": {"net_on_the_adsorbate's_atoms": -0.42, "at_its_closest_bonds_before_and_after": {"adsorbate W (which had bonds to 6 F)": [3.51, 3.39], "surface O (which had bonds to 2 Sr and 2 Ti)": [-1.25, -1.16], "adsorbate F (which had bonds to 1 W)": [-0.58, -0.69], "surface Ti (which had bonds to 5 O)": [2.29, 2.33]}}, "dipole_of_the_free_adsorbate_debye": 0.0, "shift_of_the_vacuum_level_on_adsorption_eV": 1.18, "other_relaxed_structures": [{"binding": "Its W is bonded to 1 O of the surface; 2 of its F are each bonded to 1 Ti of the surface.", "closest_bonds": ["adsorbate W (which had bonds to 6 F) to surface O (which had bonds to 2 Sr and 2 Ti), 1.86 Å", "adsorbate F (which had bonds to 1 W) to surface Ti (which had bonds to 5 O), 1.96 Å"], "energy_from_the_same_zero_eV": -2.48}], "structure": {"about": "In Å, from the slab's nearest atom, with z along the outward normal.", "cell_ang": [[11.005, 0.0, 0.0], [0.0, 11.005, 0.0], [0.0, 0.0, 29.0]], "adsorbate": ["W 0.28 0.23 1.81", "F 1.99 0.20 2.53", "F -1.51 1.25 1.41", "F -0.98 -1.03 2.33", "F 1.16 -1.60 1.42", "F -0.22 0.95 3.45", "F 0.83 2.00 1.46"], "nearest_atoms_of_the_slab": ["O 0.00 0.00 0.00", "Ti -1.79 1.20 -0.54", "Ti 1.24 -1.82 -0.56", "O -0.24 2.57 -0.84", "O 2.56 2.49 -0.70", "O -0.20 -2.93 -0.66", "Ti 1.04 3.85 -0.67", "O 2.61 -0.24 -0.64", "O -2.87 -0.25 -0.62", "O -3.00 2.52 -0.71", "O 2.56 -3.02 -0.71", "Ti 3.83 1.11 -0.68", "O 1.07 -1.47 -2.47"]}}, "orbital_levels_from_the_vacuum_eV": {"about": "A thin slab's edges differ from a thick crystal's, and may be those of either face. An empty level within 1.2 eV of the vacuum is left out.", "r²SCAN+rVV10": {"free_adsorbate": {"highest_filled": -11.17, "lowest_empty": -5.23}, "clean_slab_on_the_mesh": {"highest_filled": -5.65, "lowest_empty": -3.76}, "with_the_adsorbate_on_the_mesh": {"highest_filled": -6.84, "lowest_empty": -4.98, "shares_of_those_on_the_adsorbate": [0.0, 0.0]}}, "HSE06": {"free_adsorbate": {"highest_filled": -12.37, "lowest_empty": -4.98}, "clean_slab_on_the_mesh": {"highest_filled": -6.32, "lowest_empty": -3.27}, "with_the_adsorbate_on_the_mesh": {"highest_filled": -7.55, "lowest_empty": -4.54, "shares_of_those_on_the_adsorbate": [0.0, 0.0]}}}, "runs_below": "They are those on the slab with its adsorbate, and any that ran out of memory. The references' had like inputs, and are left out with their warnings. The first steps were stopped after six on purpose, which the DFT code can call a failure.", "run_times": ["relaxations with a learned potential, and not DFT (111 atoms): 26 s on one shared H100.", "search for poses with the learned potential PET-MAD-S 1.6.0 and D3 (111 atoms): 1,225 s on 16 vCPUs (AMD EPYC).", "r²SCAN+rVV10 first steps from several poses in the DFT code, 4 runs (111 atoms): 347 to 1,055 s each on 8 vCPUs (Intel Xeon).", "r²SCAN+rVV10 relaxation, 5 runs (111 atoms): 110 to 442 s each on 8 vCPUs (AMD EPYC, Intel Xeon).", "r²SCAN+rVV10 single point, 3 runs (111 atoms): 277 to 344 s each on 16 vCPUs (AMD EPYC).", "rev-vdW-DF2 and RPBE single points, 2 runs (111 atoms): 180 to 190 s each on 8 vCPUs (Intel Xeon).", "HSE06 single point, 2 runs (111 atoms): 968 to 1,471 s each on 16 vCPUs (Intel Xeon).", "ωB97M-V single point, 2 runs (111 atoms): 3,790 to 3,812 s each on 16 vCPUs (Intel Xeon).", "run in the DFT code that needed more memory, 2 runs: 695 to 1,058 s each on 8 vCPUs (Intel Xeon)."]}